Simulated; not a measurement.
{"formula": "RuIr3O8", "space_group": "Immm", "property": "magnetic ground state among collinear orders", "method": {"name": "r²SCAN", "program": "dft", "known_error": "On oxides and halides that come out as metals without a U in our tests, it told rightly whether a magnet has a net moment or is an antiferromagnet in 25 of 44, and gave moments to 32 of 38 that have no magnetic order. Its competing phases and elements may have used one too. Put on one zero, their energies agreed within 0.13 meV per atom in nine of ten, but about one magnetic run in fifty ended in another state."}, "notes": ["The moments are spins alone, and a site's is that within a sphere whose radius is about 0.4 of its atom's shortest bond. That holds only a third to three quarters of a 4d or 5d ion's spin.", "A label such as Ir1 counts that element's sites, in the structure's order.", "The values with spin–orbit coupling rest on a further run, with no atom moved and the spins started along c. All the others leave it out.", "The polarisation is averaged over about 0.1 eV.", "Without a U, r²SCAN can turn an insulating oxide or halide with moments into a metal.", "The magnetic orders were compared without spin–orbit coupling, which is strong on Ru, and can change which is lowest.", "r²SCAN can give a metal moments that are too large, or that the real one lacks, and can choose the wrong order."], "caution": "Some of these results are doubtful; see the notes after them.", "values": {"magnetic_order": "ferromagnetic", "kind_of_order_is_decided_in_this_method": true, "net_moment_μB_per_formula_unit": 0.52, "magnetisation_T": 0.048, "site_moments_μB": {"Ru": 0.49, "Ir1": 0.06, "Ir2": -0.11}, "spin_polarisation_at_fermi_level_percent": 9, "with_spin_orbit": {"sizes_of_spin_moments_μB": {"Ru": 0.44}, "net_spin_moment_μB_per_formula_unit": 0.58}, "without_it_on_the_same_k_points": {"sizes_of_spin_moments_μB": {"Ru": 0.44}, "net_spin_moment_μB_per_formula_unit": 0.52}, "list_of_orders": [{"order": "parallel spins", "energy_meV_per_magnetic_atom": 0}, {"order": "spins opposed in 1/4 of the Ru–Ru pairs at 5.48 Å, half at 6.30 Å and 1/4 at 6.34 Å", "energy_meV_per_magnetic_atom": 7.1}, {"order": "spins opposed in all of the Ru–Ru pairs at 5.48 Å, none at 6.30 Å and none at 6.34 Å", "energy_meV_per_magnetic_atom": 9.3}, {"order": "spins opposed in half of the Ru–Ru pairs at 5.48 Å, none at 6.30 Å and all at 6.34 Å (0.4 μB on Ru)", "energy_meV_per_magnetic_atom": 12.6}]}, "structure": {"cell": {"a": 6.301, "b": 6.342, "c": 6.346}, "sites": [["Ru", "2a", 0, 0, 0], ["Ir", "2b", 0, 0.5, 0.5], ["Ir", "4f", 0.2509, 0.5, 0], ["O", "4i", 0, 0, 0.3077], ["O", "4j", 0.5, 0, 0.3081], ["O", "8n", 0.2493, 0.1918, 0]], "relaxed_in": "r²SCAN", "starting_structure": "an ordered model of a disordered alloy, made by putting other elements into a structure from the Materials Project or the Crystallography Open Database and relaxing it with the learned potential PET-OMat"}, "ground_state": {"method": "r²SCAN", "program": "dft", "energy_above_hull_meV_per_atom": 0}, "notes_on_the_results": {"notes": ["By their coarse meshes of k-points, the list's energies can be several meV off.", "This is the lowest state found from 14 collinear starts. The list's distances and energies, per Ru, are from rougher runs with fewer k-points, on the structure relaxed from parallel spins. With the two compared states relaxed and with the full k-points, the best other state of short period lies 9.3 meV per Ru higher. An order that turns over less often, as with two layers up and two down, lies closer to parallel spins, at +6.4 meV per Ru with the full k-points, but isn't counted as the best other state. The list leaves out further states, from +15.5 up."]}}